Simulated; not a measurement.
{"formula": "Hf2N2S", "space_group": "P-3m1", "property": "point defect", "of": {"defect": "N on S's site"}, "method": {"name": "r²SCAN supercell at one k-point, searched from several starting structures in PBEsol, corrected for its size, and set against HSE06's band edges", "program": "VASP 6.6.1, with our DFT code for the band edges and the permittivity, and pydefect 0.10.1 for the correction"}, "notes": ["Charges from +1 to −1 were calculated, in a supercell of 60 atoms whose images lie 9.6 Å apart. There, at one mean-value k-point, away from Γ, VASP relaxed ten defect structures with PBEsol, and then, with r²SCAN, the best at each charge that the defect held. A relaxation stops, often at its first step in the second functional, once it is predicted to gain under 4 meV more in the first or 8 meV in the second, and that gain is counted. One that runs out of steps may have up to 50 meV left. The size correction (after Kumagai and Oba) uses a static permittivity of 21 to 25 by axis.", "N₂ is taken as no richer than at 1000 K and 1 bar, and all else is at 0 K.", "Only the nearest neighbours are listed, so longer bonds may be left out.", "The remaining notes are on the crystal's structure and ground state.", "A real form can lie above another if it is made at high pressure or temperature. DFT can also misrank two forms, as r²SCAN puts rutile above anatase, and hcp Co above bcc.", "The gap in r²SCAN is typically 20 to 30% too narrow, by our tests."], "caution": "Some of these results are doubtful; see the notes after them.", "structure": {"cell": {"a": 3.579, "c": 6.418}, "sites": [["Hf", "2d", "1/3", "2/3", 0.2966], ["N", "2d", "1/3", "2/3", 0.6342], ["S", "1a", 0, 0, 0]], "relaxed_in": "r²SCAN", "starting_structure": "a calculated one from the Materials Project"}, "values": {"host_band_gap_eV": 1.76, "stable_charges": [0, -1], "transition_levels": [{"charges": "0/-1", "above_valence_band_eV": 0.01, "below_conduction_band_eV": 1.75, "kind": "shallow acceptor"}], "formation_energy_with_fermi_level_at_valence_band_top_eV": {"0": 3.16, "-1": 3.17}, "formation_energy_with_fermi_level_in_mid_gap_eV": 2.29, "growth_for_these_energies": {"favours_the_defect": "most", "chemical_potentials_from_elements_at_0_K_eV": {"N": -1.03, "S": -1.85}, "in_equilibrium_with": ["N₂ gas at 1000 K and 1 bar", "solid Hf₃N₄ from the Materials Project"]}, "opposite_growth": {"chemical_potentials_from_elements_at_0_K_eV": {"N": -2.61, "S": -2.07}, "in_equilibrium_with": ["solid Hf₅S₈ (structure by analogy)", "solid HfS from the Materials Project"], "adds_to_formation_energy_eV": 1.36}}, "ground_state": {"method": "r²SCAN", "program": "our DFT code", "energy_above_hull_meV_per_atom": 15, "magnetic_order": "none"}, "notes_on_the_results": {"notes": ["Aligned by the mean electrostatic potential, HSE06's valence-band top lies 0.36 eV below r²SCAN's, and its conduction-band bottom 0.21 eV above r²SCAN's, whose gap is 1.20 eV with the supercell's settings. These values leave out spin–orbit coupling, which hardly changes the ground state's gap. Unless it is said below, a deep level stays put while those edges move, so its depth changes by that edge's shift.", "The level (0/−1) is shallow: no deeper state of its hole was found by a search that began in PBEsol, and a hydrogen-like model with a calculated band mass of 0.43 free-electron masses binds it by roughly 0.011 eV.", "At a charge of −1, it has 3 Hf at 2.18 to 2.21 Å and 3 N at 2.75 Å, where S had 6 Hf at 2.81 Å and 6 N at 3.13 Å (of which 3 Hf are now 3.32 Å away and 3 N are now 3.60 Å away), and lies 0.7 Å off the site.", "With the Fermi level at the valence-band top, the formation energy is 4.28 eV at a charge of +1. By these runs that charge is never stable, and in a larger cell the defect may not keep it.", "The remaining notes are on the crystal's structure and ground state.", "The crystal lies 15 meV per atom above another structure of this formula, one built by analogy with a form of Zr₂N₂S, in space group P6_3/mmc."], "on_the_method": {"known_error": "This sort of defect wasn't checked systematically, but donors' levels deeper than 0.1 eV were 0.4 eV from measured ones on average, and anion vacancies' 0.6 eV; formation energies were 0.5 eV off for Schottky and Frenkel pairs, nearly all in halides, and a like calculation of neutral oxygen vacancies was 0.8 eV off."}}, "run_times": {"this_property": ["Our DFT code, r²SCAN single point (5 atoms, 196 k-points): 5 s on 4 vCPUs (AMD EPYC).", "Our DFT code, HSE06 single point (5 atoms, 243 k-points): 13 s on 16 vCPUs (AMD EPYC).", "Our DFT code, r²SCAN single point with band energies (5 atoms, 320 k-points, bands at 4 k-points): 5 s on 4 vCPUs (AMD EPYC).", "Our DFT code, r²SCAN DFPT Γ-point phonons, permittivity and Born charges with their ground state (5 atoms, 243 k-points, further k-points of its own for the field's response): 32 s on 4 vCPUs (AMD EPYC).", "pydefect, finite-size charge corrections, 13 runs: 2 to 5 s each on 4 vCPUs, summing to 35 s.", "Its runs, timed or not, include those on the perfect crystal, and any on an element, but not those behind its hull of competing phases."]}}